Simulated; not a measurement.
{"formula": "FeIr2", "space_group": "Cmcm", "property": "electric field gradients and quadrupole couplings", "method": {"name": "r²SCAN", "program": "dft", "known_error": "These runs use the DFT code's usual PAW data, as the ground state did."}, "notes": ["The gradients are for atoms at rest. Vzz is the tensor's principal value of largest size. A coupling is the size of eQVzz/h, for the isotope's tabulated quadrupole moment Q (Stone, IAEA, INDC(NDS)-0833, 2021). A site's number counts its element's sites in the structure's order.", "Spin–orbit coupling is left out, which can move the gradients at and beside Ir. In our tests it moved some heavy elements' by next to nothing, and Bi's in Bi₂Se₃ by over half.", "The gradients are those of the magnetic state, whose order, uneven filling of the orbitals or slight distortion can give a site a gradient or an asymmetry that the structure's symmetry forbids. Where it makes a site's atoms differ, the largest is given. An NQR line leaves out the hyperfine field of that order, which would split it.", "The remaining notes are on the crystal's structure and ground state.", "r²SCAN puts the magnetic metals Cr, Fe and Co too low in energy beside many of their compounds, so one that has been made can seem unstable, most of all where that element is among its competing phases.", "A non-collinear magnetic order, of which none was calculated, may be lower.", "r²SCAN can give a metal moments that are too large, or that the real one lacks, and can choose the wrong order."], "caution": "Some of these results are doubtful; see the notes after them.", "values": {"sites": {"Fe": {"Vzz_1e21_V_per_m2": 1.02, "asymmetry": 0.26}, "Ir1": {"Vzz_1e21_V_per_m2": -7.84, "asymmetry": 0.83, "Vzz_axis": "along a (towards a neighbouring Ir)", "isotope": "191Ir", "quadrupole_coupling_size_MHz": 155, "highest_NQR_line_MHz": 85.8}, "Ir2": {"Vzz_1e21_V_per_m2": -2.9, "asymmetry": 0.47, "Vzz_axis": "along c", "isotope": "191Ir", "quadrupole_coupling_size_MHz": 57.2, "highest_NQR_line_MHz": 29.6}}}, "structure": {"cell": {"a": 2.724, "b": 13.809, "c": 4.331}, "sites": [["Fe", "4c", 0, 0.1082, 0.25], ["Ir", "4c", 0, 0.4422, 0.25], ["Ir", "4c", 0, 0.7738, 0.25]], "relaxed_in": "r²SCAN", "starting_structure": "a calculated one from the Alexandria database"}, "ground_state": {"method": "r²SCAN", "program": "dft", "energy_above_hull_meV_per_atom": 96, "magnetic_order": "antiferromagnetic"}, "notes_on_the_results": {"notes": ["At Ir2, a coarser mesh of k-points changes the gradient by 6%.", "By Löwdin's projections in the DFT code, Ir1's d orbitals hold 7.99 electrons, and dxy + dx²−y² − (dxz + dyz)/2 − dz² is −0.04, with z along the axis of Vzz; Ir2's d orbitals hold 7.93 electrons, and dxy + dx²−y² − (dxz + dyz)/2 − dz² is +0.04, with z along the axis of Vzz. These counts move charge from anions to cations, so they compare only between sites with like neighbours, and to about 0.03 electron. A positive imbalance makes Vzz more positive, but uneven p orbitals, which aren't counted, often outweigh it.", "The gradient at Ir1 and Ir2 is less sure than the known error says.", "At Fe, a coarser mesh of k-points may change the gradient by up to a quarter, or by 0.04 × 10²¹ V/m² where it is small.", "Where the asymmetry is near 1, Vzz's sign and axis say little.", "The remaining notes are on the crystal's structure and ground state.", "Another structure of this formula, one from Alexandria in space group C2/m, lies 46 meV per atom below the crystal.", "In its magnetic order, a distortion strains the crystal by up to 0.2% and shifts atoms by up to 0.02 Å, which is averaged out in the structure that is given."]}, "run_times": {"this_property": ["r²SCAN single point with electric field gradients (12 atoms, 1,152 k-points, spin-polarised): 70 s on 16 vCPUs (Intel Xeon).", "r²SCAN single point with electric field gradients on a coarser k-mesh as a check (12 atoms, 540 k-points, spin-polarised): 52 s on 16 vCPUs (Intel Xeon).", "r²SCAN single point (12 atoms, 640 k-points, spin-polarised): 41 s on 16 vCPUs (AMD EPYC).", "Together these used 43 vCPU-minutes."]}}